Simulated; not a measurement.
{"formula": "Ga7AlP8", "space_group": "F-43m", "property": "point defect", "of": {"defect": "P vacancy", "site": ["P", "16e", 0.875, 0.875, 0.875]}, "method": {"name": "r²SCAN supercell at one k-point, searched from several starting structures in PBEsol, corrected for its size, and set against HSE06's band edges", "program": "VASP 6.6.1, with our DFT code for the band edges and the permittivity, and pydefect 0.10.1 for the correction", "known_error": "Seven anion vacancies' levels were 0.6 eV from measured ones on average; formation energies were 0.5 eV off for Schottky and Frenkel pairs, nearly all in halides, and a like calculation of neutral oxygen vacancies was 0.8 eV off."}, "notes": ["The remaining notes are on the crystal's structure and ground state.", "The gap in r²SCAN is typically 20 to 30% too narrow, by our tests."], "caution": "Some of these results are doubtful; see the notes after them.", "values": {"host_band_gap_eV": 2.27, "stable_charges": [3, 1, 0, -1, -3], "further_charges_may_be_stable": true, "transition_levels": [{"charges": "+3/+1", "above_valence_band_eV": 0.2, "below_conduction_band_eV": 2.07}, {"charges": "+1/0", "above_valence_band_eV": 1.23, "below_conduction_band_eV": 1.04}, {"charges": "0/-1", "above_valence_band_eV": 1.33, "below_conduction_band_eV": 0.94}, {"charges": "-1/-3", "above_valence_band_eV": 1.72, "below_conduction_band_eV": 0.55}], "formation_energy_with_fermi_level_at_valence_band_top_eV": {"+3": 1.22, "+2": 1.48, "+1": 1.62, "0": 2.84, "-1": 4.17, "-2": 6.06, "-3": 7.6}, "formation_energy_with_fermi_level_in_mid_gap_eV": 2.75, "growth_for_these_energies": {"favours_the_defect": "most", "chemical_potentials_from_elements_at_0_K_eV": {"P": -1.05}, "in_equilibrium_with": ["elemental Ga", "solid AlP from the Materials Project"]}, "opposite_growth": {"chemical_potentials_from_elements_at_0_K_eV": {"P": 0.0}, "in_equilibrium_with": ["elemental P"], "adds_to_formation_energy_eV": 1.05}, "unpaired_electrons": {"+3": 0, "+1": 0, "0": 1, "-1": 0, "-3": 0}, "capture_of_a_carrier": {"charge_before": 0, "captures": "hole", "zero_phonon_line_eV": 1.23, "relaxation_energy_eV": 0.38, "mean_phonon_energy_meV": 21, "huang_rhys_factor": 17.8, "classical_barrier_to_nonradiative_capture_eV": 0.48, "emission_peak_if_radiative_eV": 0.85, "emission_width_at_300_K_eV": 0.34}}, "structure": {"cell": {"a": 10.912}, "sites": [["Ga", "4a", 0, 0, 0], ["Ga", "24g", 0.0001, 0.25, 0.25], ["Al", "4b", 0.5, 0.5, 0.5], ["P", "16e", 0.375, 0.375, 0.375], ["P", "16e", 0.875, 0.875, 0.875]], "relaxed_in": "r²SCAN", "starting_structure": "an ordered model of a disordered alloy, made by putting other elements into a structure from the Materials Project or the Crystallography Open Database and relaxing it with the learned potential PET-OMat"}, "ground_state": {"method": "r²SCAN", "program": "our DFT code", "energy_above_hull_meV_per_atom": 2, "magnetic_order": "none"}, "notes_on_the_results": {"notes": ["Charges from +3 to −3 were calculated, in a supercell of 64 atoms whose images lie 10.9 Å apart. There, at one mean-value k-point, away from Γ, VASP relaxed 22 defect structures with PBEsol, and then, with r²SCAN, the best at each charge that the defect held. A relaxation stops, often at its first step in the second functional, once it is predicted to gain under 4 meV more in the first or 8 meV in the second, and that gain is counted. One that runs out of steps may have up to 50 meV left. The size correction (after Kumagai and Oba) uses a static permittivity of 11.2. Of two sites it is on the one that is lowest at a charge of +3, by 0.79 eV in PBEsol. Its other charges were started only there, and on another site its levels may differ.", "Aligned by the mean electrostatic potential, HSE06's valence-band top lies 0.26 eV below r²SCAN's, and its conduction-band bottom 0.14 eV above r²SCAN's, whose gap is 1.87 eV with the supercell's settings. Unless it is said below, a deep level stays put while those edges move, so its depth changes by that edge's shift.", "The level (+3/+1) takes more than one electron at once, but there the charge +2 lies 0.06 eV higher, so near that a negative U isn't shown. The level (−1/−3) takes more than one electron at once (negative U), and there the charge −2 lies 0.18 eV higher.", "At a charge of +3, its 4 nearest Ga (at first 2.36 Å away) move about 0.5 Å outwards. At a charge of +1, its 4 nearest Ga (at first 2.36 Å away) move by up to 0.4 Å outwards and 0.2 Å inwards. At a charge of 0, with one unpaired electron and 45% of the atoms' spin on one Ga, its 4 nearest Ga (at first 2.36 Å away) move about 0.15 Å inwards. At a charge of −1, its 4 nearest Ga (at first 2.36 Å away) move about 0.3 Å inwards. At a charge of −3, one Ga atom nearby moves 2.3 Å, into the empty site, and then has 3 Ga at 2.38 Å.", "These energies put the crystal 2 meV per atom above its competing phases of other formulas, which is within the functional's error, so it is taken as level with them, which narrows the chemical potentials' range or fixes them.", "At a charge of 0 the defect can capture a hole from the valence-band top, which frees 1.23 eV. The atoms then move, by 5.0 amu^½ Å in mass-weighted distance, and give 0.38 eV to phonons, so the emission peaks at 0.85 eV. Of that relaxation, 0.02 eV is the correction for the cell's size, mostly for the ions' polarisation beyond it. The motion and its forces are only those within the cell. By the forces that set off that motion, the phonons' mean energy is 21 meV, and so the Huang–Rhys factor is 18. That makes the band 0.21 eV wide at half its height in the cold, and 0.34 eV at 300 K. The two states' parabolas cross 0.48 eV up, which is the classical barrier to capture without light. Any error in HSE06's gap passes into these energies. Stiff modes rule the phonons' mean energy, so the Huang–Rhys factor is a lower bound. In our tests in GaN, this method's emission peaks were 0.15 to 0.9 eV too low.", "That near the valence-band top, and at so high a charge, (+3/+1) may not lie in the gap at all, given the error of the correction for the cell's size.", "The size correction reaches 1.7 eV, so the energy at a charge of −3 is less sure. The level (+3/+1) lies inside r²SCAN's own valence band, and would leave the gap if it moved with that edge to HSE06's. The charge 0 is stable by only 0.05 eV, which is within this method's error, so it may not be stable at all. At a charge of −3 it has in effect become Ga on P's site beside a vacancy of Ga. No barrier to that change was calculated, so a plain vacancy may persist, with other levels. Only the nearest neighbours are listed, so longer bonds may be left out."]}, "run_times": {"this_property": ["Our DFT code, r²SCAN single point (16 atoms, 3×3×3 k-mesh): 6 s on 4 vCPUs (AMD EPYC).", "Our DFT code, HSE06 single point with band energies (16 atoms, 3×3×3 k-mesh, bands at 2 k-points): 29 s on 16 vCPUs (AMD EPYC).", "Our DFT code, r²SCAN single point with band energies (16 atoms, 4×4×4 k-mesh, bands at 4 k-points): 12 s on 4 vCPUs (AMD EPYC).", "Our DFT code, r²SCAN DFPT Γ-point phonons, permittivity and Born charges with their ground state (16 atoms, 4×4×4 k-mesh, 4×4×4 k-mesh for the density and further k-points of its own for the field's response): 49 s on 16 vCPUs (AMD EPYC).", "pydefect, finite-size charge corrections, 27 runs: 2 to 3 s each on 4 vCPUs, summing to 55 s.", "Its runs, timed or not, include those on the perfect crystal, and any on an element, but not those behind its hull of competing phases."]}}